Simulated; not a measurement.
{"formula": "Sc4GaAl3", "space_group": "R-3m", "property": "relaxed structure and formation energy", "method": {"name": "r²SCAN", "program": "dft", "known_error": "On alloys and other crystals with few anions or none in our tests, it missed measured formation enthalpies by 0.05 eV per atom and volumes by 1.5% on average. Its competing phases and elements may have used any of our builds. Put on one zero, their energies agreed within 0.13 meV per atom in nine of ten, but about one magnetic run in fifty ended in another state."}, "notes": ["A learned potential took the relaxation's first steps, and DFT finished it. No distortion of lower symmetry was looked for, except any that an order of spins or orbitals brings, so the crystal may be unstable against one.", "The hull is built from a list of measured and predicted phases of these elements, in the same method. Most of those were relaxed by a learned potential and then loosely by DFT, which in a few left the potential's cell as it was.", "In our tests the cohesive energies of 22 transition metals missed by 0.4 eV per atom on average, and a compound carries its elements' errors in proportion.", "The states at the Fermi level are averaged over about 0.1 eV.", "A label such as Sc1 counts that element's sites, in the structure's order.", "The formation energy is relative to hcp Sc (ferromagnetic in r²SCAN, unlike the real metal; the moments lower that metal by about 40 meV per Sc atom), α-Ga and fcc Al.", "Our list of phases has no other structure of this formula, so none was compared."], "structure": {"cell": {"a": 4.757, "c": 23.302}, "sites": [["Sc", "6c", 0, 0, 0.1232], ["Sc", "6c", 0, 0, 0.3733], ["Ga", "3a", 0, 0, 0], ["Al", "3b", 0, 0, 0.5], ["Al", "6c", 0, 0, 0.2476]], "relaxed_in": "r²SCAN", "before_relaxation": {"source": "a calculated one from the Alexandria database", "space_group": "R-3m", "cell": {"a": 4.765, "c": 23.395}, "sites": [["Sc", "6c", 0, 0, 0.1236], ["Sc", "6c", 0, 0, 0.3737], ["Ga", "3a", 0, 0, 0], ["Al", "3b", 0, 0, 0.5], ["Al", "6c", 0, 0, 0.2479]]}}, "values": {"formation_energy_eV_per_atom": -0.505, "energy_above_hull_meV_per_atom": 34, "cohesive_energy_eV_per_atom": 4.22, "band_gap_eV": 0.0, "states_at_fermi_level_per_eV_per_atom": 0.35, "unenhanced_sommerfeld_coefficient_mJ_per_K2_per_mol_of_atoms": 0.83, "density_g_per_cm3": 3.61, "volume_Å3_per_atom": 19.02, "magnetic_order": "none", "dimensions_of_bonding": 3, "is_polar": false, "nearest_neighbours_Å": {"Sc–Ga": 2.87, "Sc–Al": 2.88}, "neighbours": {"Sc1": "1 Ga at 2.87 Å, 7 Al (3 at 2.88, 1 at 2.90 and 3 at 2.93 Å) and 6 Sc (3 at 3.36 and 3 at 3.41 Å)", "Sc2": "3 Ga at 2.90 Å, 5 Al (1 at 2.93 and 4 at 2.95 Å) and 6 Sc (3 at 3.32 and 3 at 3.36 Å)", "Ga": "8 Sc (2 at 2.87 and 6 at 2.90 Å) [cube]", "Al1": "8 Sc (6 at 2.93 and 2 at 2.95 Å)", "Al2": "8 Sc at 2.88 to 2.95 Å"}, "shortest_distances_of_other_pairs_Å": {"Al–Al": 3.33, "Ga–Al": 3.4}, "lowest_mixture_of_other_formulas": [{"formula": "ScAl", "space_group": "Pbam", "share_of_atoms": 0.5, "formation_energy_eV_per_atom": -0.479, "structure_is_from": "OQMD"}, {"formula": "Sc3Ga2", "space_group": "I4/mcm", "share_of_atoms": 0.312, "formation_energy_eV_per_atom": -0.643, "structure_is_from": "the Materials Project"}, {"formula": "ScAl2", "space_group": "Fd-3m", "share_of_atoms": 0.188, "formation_energy_eV_per_atom": -0.53, "structure_is_from": "the Materials Project"}], "energy_above_that_mixture_meV_per_atom": 34}, "notes_on_the_results": {"notes": ["The relaxed crystal is itself among the listed phases, one from Alexandria.", "No lower state came from starting with parallel spins."]}, "run_times": {"relaxation_and_ground_state": ["The learned potential PET-MAD, first guess at the structure, which DFT may not use (8 atoms): 11 s on 4 vCPUs (AMD EPYC).", "r²SCAN single point, 5 runs (8 atoms): from 8 s (256 k-points, light settings) to 12 s (64 k-points, spin-polarised) on 4 vCPUs (AMD EPYC), summing to 52 s.", "r²SCAN relaxation (8 atoms, 256 k-points, 5 steps): 14 s on 4 vCPUs (AMD EPYC).", "r²SCAN single point with band energies (8 atoms, 256 k-points, bands at 154 k-points): 11 s on 4 vCPUs (AMD EPYC).", "Together these used 5.9 vCPU-minutes."]}}